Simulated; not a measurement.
{"formula": "HfP2O6F2", "space_group": "P-3m1", "property": "relaxed structure and formation energy", "method": {"name": "r²SCAN+rVV10", "program": "dft", "known_error": "On layered crystals in our tests, it missed measured formation enthalpies by 0.08 eV per atom and volumes by 1.9% on average. Its competing phases and elements may have used one too. Put on one zero, their energies agreed within 0.13 meV per atom in nine of ten, but about one magnetic run in fifty ended in another state."}, "notes": ["The values with spin–orbit coupling rest on a further run, with no atom moved. All the others leave it out.", "The hull is built from a list of measured and predicted phases of these elements, in the same method. Most of those were relaxed by a learned potential and then loosely by DFT, which in a few left the potential's cell as it was.", "In our tests the cohesive energies of 22 transition metals missed by 0.4 eV per atom on average, and a compound carries its elements' errors in proportion.", "The formation energy is relative to hcp Hf, black P (measured enthalpies usually start from red P or else from white P, which lies higher), O₂ molecules and F₂ molecules.", "Our list of phases has no other structure of this formula, so none was compared.", "The gap in r²SCAN+rVV10 is typically 20 to 30% too narrow, by our tests."], "values": {"formation_energy_eV_per_atom": -3.007, "energy_above_hull_meV_per_atom": 0, "cohesive_energy_eV_per_atom": 5.98, "band_gap_eV": 5.47, "gap_is_direct": true, "least_direct_gap_eV": 5.47, "density_g_per_cm3": 4.26, "volume_Å3_per_atom": 13.28, "magnetic_order": "none", "formation_energy_with_spin_orbit_eV_per_atom": -3.006, "band_gap_with_spin_orbit_eV": 5.44, "least_direct_gap_with_spin_orbit_eV": 5.44, "dimensions_of_bonding": 2, "is_polar": false, "nearest_neighbours_Å": {"P–O": 1.51, "P–F": 1.55, "Hf–O": 2.05}, "neighbours": {"Hf": "6 O at 2.05 Å [HfO₆ octahedron]", "P": "3 O at 1.51 Å and 1 F at 1.55 Å", "O": "1 P at 1.51 Å and 1 Hf at 2.05 Å (P–O–Hf 160°)", "F": "1 P at 1.55 Å"}, "lowest_mixture_of_other_formulas": [{"formula": "HfP2O7", "space_group": "P2_1/c", "share_of_atoms": 0.727, "formation_energy_eV_per_atom": -2.908, "structure_is_from": "the Materials Project"}, {"formula": "POF3", "space_group": "P-3m1", "share_of_atoms": 0.182, "formation_energy_eV_per_atom": -2.673, "structure_is_from": "Alexandria"}, {"formula": "HfF4", "space_group": "P2_1/c", "share_of_atoms": 0.091, "formation_energy_eV_per_atom": -4.119, "structure_is_by_analogy": true}], "energy_above_that_mixture_meV_per_atom": -32}, "structure": {"cell": {"a": 5.431, "c": 5.721}, "sites": [["Hf", "1a", 0, 0, 0], ["P", "2d", "1/3", "2/3", 0.275], ["O", "6i", 0.1788, 0.8212, 0.2051], ["F", "2d", "1/3", "2/3", 0.5456]], "relaxed_in": "r²SCAN+rVV10", "before_relaxation": {"source": "a calculated one from the Open Quantum Materials Database", "space_group": "P-3m1", "cell": {"a": 5.433, "c": 5.281}, "sites": [["Hf", "1a", 0, 0, 0], ["P", "2d", "1/3", "2/3", 0.2949], ["O", "6i", 0.1782, 0.8218, 0.2207], ["F", "2d", "1/3", "2/3", 0.5907]]}}, "notes_on_the_results": {"notes": ["DFT reaches this structure both by itself and after a learned potential has taken the relaxation's first steps. No distortion of lower symmetry was looked for, except any that an order of spins or orbitals brings, so the crystal may be unstable against one.", "Through its 6 O, Hf shares corners with 6 P. Through its 3 O and 1 F, P shares corners with 3 Hf.", "The strongest bonds, judged by their lengths, form layers, and the shortest contact between those is O–F at 3.07 Å.", "The HfF₄ in the mixture lies 9 meV per atom below a measured form, which is in space group C2/c (COD 1539700).", "The relaxed crystal is itself among the listed phases, one from OQMD.", "No moments survive from a start with parallel spins.", "The band gap is direct, at Γ."]}, "run_times": {"relaxation_and_ground_state": ["The learned potential PET-MAD, first guess at the structure, which DFT may not use (11 atoms): 15 s on 4 vCPUs (AMD EPYC).", "r²SCAN+rVV10 single point, 3 runs (11 atoms): from 8 s (4×4×4 k-mesh) to 11 s (72 k-points, spin-polarised) on 4 vCPUs (AMD EPYC), summing to 29 s.", "r²SCAN+rVV10 relaxation, 3 runs (11 atoms): from 7 s (4×4×4 k-mesh, 2 steps) to 17 s (72 k-points, 8 steps) on 4 vCPUs (AMD EPYC), summing to 37 s.", "r²SCAN+rVV10 relaxation (11 atoms, 336 k-points, 2 steps): 7 s on 16 vCPUs (AMD EPYC).", "r²SCAN+rVV10 single point with band energies, 2 runs (11 atoms, 72 k-points): 7 s (bands at 4 k-points) and 10 s (bands at 78 k-points) on 4 vCPUs (AMD EPYC).", "r²SCAN+rVV10+SOC single point with band energies (11 atoms, 4×4×4 k-mesh, bands at 7 k-points): 8 s on 16 vCPUs (AMD EPYC).", "Together these used 11 vCPU-minutes."]}}